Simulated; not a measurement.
{"formula": "DyAgZrS4", "space_group": "Imma", "property": "refractive index and optical absorption", "method": {"name": "r²SCAN by independent particles, moved to HSE06's gap, without excitons, local fields, phonons or spin–orbit coupling", "program": "our DFT code", "known_error": "We have no test with 4f electrons held in the core, and in our tests on 54 other crystals with direct gaps over 1.2 eV, it missed the refractive index measured below the gap by 3% on average."}, "notes": ["The 4f electrons of Dy are held in the core, so every transition from or to them is missing, and the real crystal can absorb light below these onsets.", "The onsets share the error of HSE06's gap. In our tests on nine compounds of Cu with an early transition metal, HSE06 was usually too wide, by 0.3 eV on average, and in two such oxides of Ag it was within 0.25.", "The remaining notes are on the crystal's structure and ground state.", "Dy is calculated as trivalent, with its 4f electrons held in the core, so their moment and levels are left out. Its PAW file is pslibrary's, regenerated with an added f projector that was set by agreement with VASP.", "r²SCAN puts Cu's and Ag's filled d levels too high, so such a compound's gap is typically 0.6 to 1.1 eV too narrow, and can close."], "caution": "Some of these results are doubtful; see the notes after them.", "values": {"refractive_index_at_long_wavelengths": 2.68, "electronic_permittivity": 7.16, "refractive_index_at_589_nm": 3.0, "refractive_index_at_589_nm_by_polarisation": {"along a": 2.99, "along b": 2.98, "along c": 3.03}, "birefringence_at_long_wavelengths": 0.059, "birefringence_at_589_nm": 0.047, "abbe_number": null, "onset_of_direct_absorption_at_1_per_μm_eV": 1.7, "onset_above_band_gap_eV": 0.26, "onset_of_direct_absorption_at_10_per_μm_eV": 2.95, "direct_absorption_at_589_nm_per_μm": 3.4, "efficiency_of_an_ideal_solar_cell_0.5_μm_thick_by_direct_absorption_percent": 23.8}, "structure": {"cell": {"a": 7.618, "b": 7.886, "c": 11.01}, "sites": [["Ag", "4e", 0, 0.25, 0.6281], ["Dy", "4a", 0, 0, 0], ["Zr", "4c", 0.25, 0.25, 0.25], ["S", "8h", 0, 0.0255, 0.2484], ["S", "8i", 0.2426, 0.25, 0.0178]], "relaxed_in": "r²SCAN", "starting_structure": "a calculated one from the Alexandria database"}, "ground_state": {"method": "r²SCAN", "program": "our DFT code", "energy_above_hull_meV_per_atom": 0, "magnetic_order_without_4f_moments": "none"}, "notes_on_the_results": {"notes": ["Every transition is moved up by 0.56 eV, which makes the least direct gap 1.43 eV, as in HSE06. That is also its band gap.", "The transition across r²SCAN's least direct gap, at Γ, is forbidden or nearly so: its Kane energy 2|p|²/m is under 0.01 eV. The first transition at that point whose mean Kane energy is 1 eV or more lies 1.40 eV higher.", "Some polarisation reaches 1 per μm at 1.61 eV, and at 1.74 eV all of them do, a spread of 0.13 eV. By axis, it is first reached at 1.74 eV along a, 1.70 eV along b and 1.61 eV along c.", "Up to 8 eV, the mean ε₂, smoothed by 0.1 eV, has peaks of 13 at 3.4 eV and 6.6 at 6.9 eV.", "Light of 589 nm lies above the direct gap, so the index there is the real part of a complex one, which we haven't tested and which can change fast with the wavelength. The mean index rises by 0.1986 from 656 to 486 nm, for an Abbe number of 10.1, which doesn't count, since the crystal absorbs at or near those wavelengths.", "Sunlight (AM1.5G) offers 31.5 mA/cm² above the band gap of 1.43 eV, of which a film 500 nm thick on a mirror, with no reflection at its front, absorbs 22.9. With only the radiative loss of a perfect absorber with that gap, a film's efficiency would be 23.8%."]}, "run_times": {"this_property": ["Our DFT code, HSE06 single point with band energies (14 atoms, 48 k-points, bands at 1 k-point): 3.2 min on 16 vCPUs (Intel Xeon).", "Our DFT code, r²SCAN single point with independent-particle optics (14 atoms, 5×5×5 k-mesh, 148 bands, k·p interpolation between the k-points): 1.8 min on 4 vCPUs (Intel Xeon).", "Our DFT code, r²SCAN single point with independent-particle optics (14 atoms, 5×5×5 k-mesh, 1 k-point for the optics, 41 empty bands): 58 s on 4 vCPUs (Intel Xeon).", "Together these used 62 vCPU-minutes."]}}